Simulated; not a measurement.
{"formula": "MgVTeO6", "space_group": "P-31c", "property": "a calculation that gave no result", "of": {"calculation": "magnetocrystalline anisotropy", "settings": {"functional": "r2SCAN", "self-consistent": false}}, "method": {"name": "magnetocrystalline anisotropy, for the crystal as relaxed in r²SCAN", "program": "dft"}, "notes": ["The remaining notes are on the crystal's structure and ground state.", "r²SCAN can choose the wrong magnetic order, or give one to a crystal that really has none."], "caution": "The crystal's structure or ground state is in some doubt; see the notes after the results.", "structure": {"cell": {"a": 5.038, "c": 9.031}, "sites": [["Mg", "2b", 0, 0, 0], ["V", "2c", "1/3", "2/3", 0.25], ["Te", "2d", "2/3", "1/3", 0.25], ["O", "12i", 0.0006, 0.3556, 0.6347]], "relaxed_in": "r²SCAN", "starting_structure": "a calculated one from the Alexandria database"}, "ground_state": {"method": "r²SCAN", "program": "dft", "energy_above_hull_meV_per_atom": 81, "magnetic_order": "ferromagnetic", "kind_of_order_is_decided_in_this_method": false}, "notes_on_the_results": {"notes": ["The anisotropy is not settled, since second variation couldn't be solved, and self-consistent runs alone aren't made for an order of so low a symmetry. The finest k-mesh has 75 points, with a smearing of 0.05 eV.", "The remaining notes are on the crystal's structure and ground state.", "The magnetic order is undecided, since the lowest states are too close to rank with confidence.", "The gap depends on the order: in r²SCAN and on the same k-points, another state, with opposed spins and no net moment, has a gap that is 0.05 eV wider.", "A distortion to a lower symmetry strains the crystal by up to 2.0% and shifts atoms by up to 0.05 Å, which is averaged out in the structure that is given.", "Without a U, the gap in r²SCAN of a compound with moments on an open d shell can be several times too narrow."]}, "run_times": {"this_calculation": ["r²SCAN single point with force-theorem magnetic anisotropy, stopped by an error (18 atoms, 75 k-points, spin-polarised): 27 s on 16 vCPUs (AMD EPYC).", "r²SCAN single point (18 atoms, 75 k-points, spin-polarised): 46 s on 4 vCPUs (AMD EPYC).", "pymatgen, Ewald sums of magnetic dipoles: 1 s on 4 vCPUs (AMD EPYC).", "Together these used 10 vCPU-minutes."]}}